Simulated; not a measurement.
{"formula": "NiCl2F2", "space_group": "P4/mbm", "property": "effective masses", "method": {"name": "r²SCAN+U+rVV10 without spin–orbit coupling or phonons, as the bare bands' conductivity masses, averaged over each edge's carriers at 300 K", "program": "The DFT code and BoltzTraP2 26.3.1", "known_error": "We have no test on magnets, whose masses depend strongly on the functional and the U."}, "notes": ["A carrier's mass is the harmonic mean over directions.", "The distance to the next band is the least at one k-point, among the states within 0.1 eV of the edge.", "The moments are held in their order, which a real crystal may have lost at 300 K. Another order, even of nearly the same energy, can halve or double a heavy mass.", "Values are capped at 50 mₑ. A heavier mass is only rough, and the interpolation's noise can make it far too light.", "These masses can depend strongly on the U, and with the same U two codes differed by a quarter in one of our tests. Real carriers in such a crystal may hop as small polarons, which are left out.", "The remaining notes are on the crystal's structure and ground state.", "In our tests on five chlorides and bromides, the gap in r²SCAN with a U was up to 1.5 eV too narrow. We have tested no fluoride, whose gap may be several eV too narrow.", "r²SCAN+U+rVV10 can choose the wrong magnetic order, or give one to a crystal that really has none."], "values": {"electron_mass_mₑ": 0.96, "electron_masses_by_direction_mₑ": {"in the ab plane": 0.66, "along c": 9.4}, "electron_density_of_states_mass_mₑ": 6.8, "effective_density_of_conduction_states_at_300_K_per_cm3": 4.4e+20, "conduction_bottom_at": "X", "distance_to_the_next_conduction_band_of_its_spin_eV": 0.0, "hole_mass_mₑ": 1.0, "hole_masses_by_direction_mₑ": {"in the ab plane": 0.68, "along c": "over 50"}, "hole_density_of_states_mass_mₑ": 2.8, "effective_density_of_valence_states_at_300_K_per_cm3": 1.2e+20, "valence_top_at": "Γ", "distance_to_the_next_valence_band_of_its_spin_eV": 0.52}, "structure": {"cell": {"a": 5.411, "c": 5.752}, "sites": [["Ni", "2a", 0, 0, 0], ["Cl", "4h", 0.1301, 0.6301, 0.5], ["F", "4g", 0.2957, 0.7957, 0]], "relaxed_in": "r²SCAN+U+rVV10 (U = 2.4 eV on Ni)", "starting_structure": "a calculated one from the Alexandria database"}, "ground_state": {"method": "r²SCAN+U+rVV10", "program": "dft", "energy_above_hull_meV_per_atom": 292, "magnetic_order": "antiferromagnetic"}, "notes_on_the_results": {"notes": ["Holes, whose edge lies at Γ: 0.68 mₑ in the ab plane and over 1300 along c, with a harmonic mean of 1.02. Their density-of-states mass, with all bands and valleys, is 2.81 mₑ. At the edge's own wavevector, the next band of its spin lies 0.63 eV lower. Among the states within 0.1 eV of the edge, that vertical distance falls to about 0.52 eV.", "The remaining notes are on the crystal's structure and ground state.", "Another structure of this formula, one from Alexandria in space group C2/m, lies 140 meV per atom below the crystal."]}, "run_times": {"this_property": ["r²SCAN+U+rVV10 single point with band energies, 7 runs (10 atoms, 250 k-points, spin-polarised): from 8 s (bands at 1 k-point) to 27 s (bands at 320 k-points) on 16 vCPUs, summing to 1.7 min.", "BoltzTraP2, band interpolation and Boltzmann transport (10 atoms, 6 bands, 830 irreducible k-points): 44 s on 4 vCPUs (AMD EPYC).", "Together these used 30 vCPU-minutes."]}}